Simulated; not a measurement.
{"formula": "Ca2Ag3RuO6", "space_group": "C2/m", "property": "dielectric response", "method": {"name": "r²SCAN finite displacements for the vibrations and the Born charges, by forces and Berry phases, and HSE06 perturbation theory for the electronic permittivity, at 0 K, in its magnetic order", "program": "dft", "known_error": "In our tests of this method on magnetic insulators in which HSE06 gave a value, most of them with a U, the electronic permittivity was typically 5% from the measured one (12 crystals, whose mean errors reached 10%), and the static one typically 7% (15, many measured at room temperature, whose mean errors reached 21%), but no tested crystal had a moment on a 4d or 5d metal."}, "notes": ["Perturbation theory here doesn't take r²SCAN with spin, so the electronic permittivity is HSE06's, on the same structure.", "The indices and the reflectance, at normal incidence, hold well below the gap and above the vibrations, and the polarisability is by Clausius and Mossotti's relation. A single permittivity is a mean over directions, and the single index and the reflectance follow from the mean electronic permittivity. The principal indices are listed lowest first, and the birefringence is their spread.", "Tensors have x along a and y in the plane of a and b, and a Born tensor is that of the atom at its site's listed position, with a row for each direction of the field. An element's sites are numbered in the structure's order.", "The listed frequencies are harmonic, at Γ and transverse, with each degenerate set given once. Stability away from Γ wasn't calculated.", "The remaining notes are on the crystal's structure and ground state.", "r²SCAN can choose the wrong magnetic order, or give one to a crystal that really has none."], "caution": "Some of these results are doubtful; see the notes after them.", "values": {"static_permittivity": 10.1, "electronic_permittivity": 5.41, "ionic_permittivity": 4.69, "refractive_index": 2.33, "principal_refractive_indices": [2.252, 2.297, 2.426], "birefringence": 0.174, "reflectance_below_the_gap": 0.159, "electronic_polarisability_Å3_per_formula_unit": 25.4, "static_permittivity_tensor": [[10.9, 0, -0.06], [0, 10.4, 0], [-0.06, 0, 9.02]], "electronic_permittivity_tensor": [[5.27, 0, -0.02], [0, 5.07, 0], [-0.02, 0, 5.89]], "born_charges_e": [{"site": "Ag1", "mean": 0.97, "tensor": [[0.72, 0, 0.54], [0, 0.32, 0], [0.34, 0, 1.85]]}, {"site": "Ag2", "mean": 0.96, "tensor": [[0.42, 0, -0.32], [0, 0.57, 0], [-0.24, 0, 1.89]]}, {"site": "Ca", "mean": 2.43, "tensor": [[2.85, 0, 0.02], [0, 2.91, 0], [0.01, 0, 1.54]]}, {"site": "Ru", "mean": 6.13, "tensor": [[6.42, 0, -0.01], [0, 5.94, 0], [0.04, 0, 6.01]]}, {"site": "O1", "mean": -2.33, "tensor": [[-3.19, 0, -0.74], [0, -1.34, 0], [-1.29, 0, -2.46]]}, {"site": "O2", "mean": -2.31, "tensor": [[-1.83, 0.74, 0.39], [0.68, -2.64, -0.54], [0.67, -1.05, -2.45]]}], "infrared_active_frequencies_cm-1": [51, 67, 92, 92, 147, 167, 276, 280, 284, 363, 371, 377, 408, 408, 421, 547, 564, 581], "permittivity_that_each_adds": [0.0, 0.0, 0.0, 0.0, 0.01, 0.03, 0.39, 0.13, 0.2, 0.13, 0.53, 0.15, 0.95, 0.88, 0.06, 0.14, 0.93, 0.15], "other_optical_frequencies_cm-1": [34, 91, 95, 138, 283, 285, 294, 316, 345, 417, 422, 506, 539, 568, 655], "highest_polar_longitudinal_frequency_cm-1": 690}, "structure": {"cell": {"a": 5.742, "b": 9.997, "c": 6.536, "beta": 107.53}, "sites": [["Ag", "2a", 0, 0, 0], ["Ag", "4g", 0, 0.3535, 0], ["Ca", "4h", 0, 0.1668, 0.5], ["Ru", "2d", 0, 0.5, 0.5], ["O", "4i", 0.1537, 0, 0.3288], ["O", "8j", 0.0845, 0.3562, 0.3295]], "relaxed_in": "r²SCAN", "starting_structure": "a calculated one from the Alexandria database"}, "ground_state": {"method": "r²SCAN", "program": "dft", "energy_above_hull_meV_per_atom": 0, "magnetic_order": "antiferromagnetic"}, "notes_on_the_results": {"notes": ["Of the 4.69 that the ions add to the mean permittivity, 0.95 comes from the vibration at 408 cm⁻¹ (kinetic energy 77% O and 21% Ru), 0.93 from that at 564 cm⁻¹ (83% O) and 0.88 from that at 408 cm⁻¹ (74% O and 20% Ru). The lowest vibration that adds 0.1 or more is at 276 cm⁻¹ (62% Ca and 30% Ru), and adds 0.39. The polar vibrations' mean frequency, weighted by what each adds and taken over inverse squares, is 391 cm⁻¹. That leaves out those under 276 cm⁻¹, which together add only 0.04.", "The lowest optical vibration's kinetic energy is 80% Ag and 15% Ca, and the highest one's 100% O.", "Where the gap without exact exchange is narrow or closed, as it is here, HSE06's electronic permittivity can be far off.", "The structure's symmetry forbids piezoelectricity.", "For comparison, the crystal was relaxed again and calculated wholly in PBEsol, with a U of 3.5 eV on Ru. Its volume there is 1.9% smaller. Its gap on the k-mesh is then 0.82 eV. That gives a mean electronic permittivity of 7.84 and a static one of 12.5, with the lowest vibration at 27 cm⁻¹. That relaxation, and any run in PBEsol with phonons or Berry phases, count in this record's times, but not in its values.", "The remaining notes are on the crystal's structure and ground state.", "Without a U, the gap in r²SCAN of a compound with moments on an open d shell can be several times too narrow.", "The ground state leaves out spin–orbit coupling, which is strong on Ru, and can change or remove the moments, and with them the order and any gap."]}, "run_times": {"this_property": ["r²SCAN finite-difference Γ-point phonons with their ground state (24 atoms, 75 k-points, spin-polarised): 15 min on 16 vCPUs (AMD EPYC).", "r²SCAN single point with Berry-phase polarisation, 21 runs (24 atoms, 147 k-points, spin-polarised): 32 s to 3.2 min each on 16 vCPUs, summing to 34 min.", "HSE06 single point (24 atoms, 30 k-points, spin-polarised): 57 s on 16 vCPUs (AMD EPYC).", "HSE06 DFPT permittivity and Born charges with their ground state (24 atoms, 30 k-points, further k-points of its own for the field's response, spin-polarised): 25 min on 32 vCPUs (Intel Xeon).", "PBEsol+U single point (24 atoms, 30 k-points, spin-polarised): 21 s on 4 vCPUs (AMD EPYC).", "PBEsol+U single point, 2 runs (24 atoms, spin-polarised): 26 s (147 k-points) and 35 s (128 k-points) on 16 vCPUs (AMD EPYC).", "PBEsol+U relaxation (24 atoms, 50 k-points, spin-polarised, 5 steps): 19 s on 16 vCPUs (AMD EPYC).", "PBEsol+U single point with band energies, 2 runs (24 atoms, 147 k-points, spin-polarised): 29 s (bands at 16 k-points) and 1.7 min (bands at 129 k-points) on 16 vCPUs (AMD EPYC).", "PBEsol+U DFPT Γ-point phonons, permittivity and Born charges with their ground state (24 atoms, 75 k-points, further k-points of its own for the field's response, spin-polarised): 8.0 min on 16 vCPUs (Intel Xeon).", "Together these used 30 vCPU-hours."]}}